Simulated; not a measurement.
{"property": "hyperfine couplings of a paramagnetic defect, as ESR and ENDOR would see them", "host": "monoclinic HfO₂", "formula": "HfO2", "defect": "C on a site of O next to Si on a site of Hf", "symbol": "C_O–Si_Hf", "charge": -1, "spin_S": "1/2", "lies_on": "site 1 of O's 2 kinds (4 Hf at a mean 2.20 Å in the crystal)", "method": "Every coupling is calculated by DFT, and not measured, in the plane-wave PAW program VASP 6.6.1 (a patched build), with the tensors as in Szász, Hornos, Marsman and Gali (Phys. Rev. B 88, 075202). Each is under its method's name: the screened hybrid HSE06; DD-PBE0, an unscreened hybrid with a share of 1/ε∞ = 0.22 of exact exchange (with ε∞ from r²SCAN in our DFT code); the meta-GGA r²SCAN; or the GGA PBEsol. With less exact exchange a trapped carrier tends to spread further. The cell has 144 sites, on r²SCAN's lattice from our DFT code, with the Γ point alone, a cutoff of 400 eV and the PAW files C, Hf_sv, O and Si_GW. The starting structure and the spin came from an earlier search over sites, shapes and spins, in r²SCAN and HSE06 in our DFT code. HSE06 relaxed it at that spin, aiming at forces under 0.05 eV/Å. Each method was then made self-consistent at that one structure and spin, from HSE06's orbitals. The contact term includes VASP's perturbative term for the core's polarisation at C and O, which VASP finds with a GGA's potential in every method. It leaves out the frozen core's polarisation at Hf and Si. No quadrupole coupling is given for Hf, as the field gradient there depends too much on the PAW file or on spin–orbit coupling. The calculation is scalar-relativistic, with no spin–orbit coupling, and so has no g shift and no orbital term. It has no vibrations either. Nuclear spins, moments and abundances are from EasySpin's table, after Stone (IAEA INDC(NDS)-0658 and 0650).", "lab_check": "For nuclei other than transition-metal guests' own, the method passed its check against 73 measured couplings of 45 centres: HSE06's median error in a coupling's size was 7%, with 65 within 30%. DD-PBE0's was 7%, r²SCAN's 10% and PBEsol's 19%. HSE06's median error in 16 measured quadrupole couplings' sizes was 8%, and 58 of 71 centres had the point group of their source's model. Signs weren't checked, and many of the measured values were read from abstracts or from others' tables. Another 8 measured centres have no finished calculation.", "known_error": "In tests in HSE06 on a few centres, the largest coupling of the atom with the most spin changed by up to 7% in a cell twice as large (5 centres, in SiC, AlN, Si₃N₄ and HfO₂), by up to 3% with a higher cutoff and finer grids (9 centres), and by under 1% when relaxed further (10). In the first two of those tests, weaker couplings changed by up to 11% and 6%. All of those were at the Γ point. For five more centres in smaller cells of InGaZnO₄, In₂O₃ and ZnO, three of them at a mean-value point, the higher cutoff and finer grids changed none by over 4%. In narrower gaps the spin reaches further, and the errors are larger: for Se⁺ in Si, in PBEsol, 512 sites on a mesh changed the nearest Si's coupling by about 20%, and a weaker one by over a factor of two. Each PAW file was tested on a few small radicals or free ions, against all-electron X2C in PySCF in the same functional, with the coupling's operator by our own code. Each isotope below has VASP's error in a for the worst test with s-like spin, and for the worst with pure p or d spin, whose a comes from polarisation alone, where there was such a test. Those errors are percentages of the all-electron HSE06 value, and a positive one lies on the side away from zero. With p or d spin, much of r²SCAN's and PBEsol's difference from HSE06 in a is this error in the core's treatment, so b and the atoms' spins compare the functionals more fairly. The field gradients weren't tested in that way. Quadrupole couplings of B, Zn, Ga, Ge and In may be somewhat off. Searching 61 defects again, with three times the random moves, found a lower state at 7 of their 183 stable charges (4%).", "definitions": "Couplings are for H = S·A·I, with the state's whole spin S, and include the sign of the isotope's magnetic moment. The isotropic part a is the contact term. The axial part b is half of the dipolar principal value of largest size, so an axial tensor has a + 2b along its axis and a − b across it. At g = 2, 28.0 MHz splits a line by 1 mT. Vzz is the electric field gradient's principal value of largest size, and η is |Vxx − Vyy|/|Vzz|. In the methods other than HSE06, b and Vzz are from the principal values whose axes lie nearest to HSE06's. An atom's spin is the net spin, in electrons, of all the space that is nearer to it than to any other atom, so a vacancy's is shared among its neighbours. The parts by angular momentum are those within its PAW sphere, which misses much of a diffuse orbital and can take in some of a neighbour's. Places are in Å from the defect's middle. They and the axes are in the Cartesian frame of the primitive cell below. A small v is a vacancy.", "notes": ["In the search this charge was never the lowest, at any Fermi level in the gap, so it would be seen only out of equilibrium, as after light or irradiation."], "structure_in_HSE06": {"in_words": "One Si lies 0.58 Å from a 7-fold site of Hf, with 3 O at 1.66 to 1.74 Å and 1 C at 1.85 Å. One C lies 0.48 Å from a 4-fold site of O, with 1 Si at 1.85 Å, 3 Hf at 2.33 to 2.51 Å and 6 O at 2.56 to 3.00 Å. Those two atoms are 1.85 Å apart.", "atoms_as_element_x_y_z_spin": ["Si 0.53 0.53 0.54 0.00", "C -0.53 -0.53 -0.54 0.72", "O 1.84 -0.45 0.83 0.01", "O 1.11 1.94 -0.15 0.00", "O 0.61 1.11 2.19 0.00", "Hf -2.23 -1.92 0.25 0.02", "Hf -1.82 0.18 -2.40 0.06", "Hf 0.39 -2.38 -1.98 0.02", "O -1.32 1.80 -1.20 0.08", "O -1.31 -1.12 1.98 0.01", "O -2.96 -1.35 -1.69 0.01", "O -1.81 1.80 1.70 0.00", "O -0.28 -0.98 -3.42 0.00", "Hf 2.44 0.12 2.80 0.00"]}, "spin_on_all_atoms_by_element": {"HSE06": {"C": 0.71, "Hf": 0.1, "O": 0.18, "Si": 0.0}, "DD-PBE0": {"C": 0.71, "Hf": 0.1, "O": 0.18, "Si": 0.0}, "r²SCAN": {"C": 0.71, "Hf": 0.1, "O": 0.19, "Si": 0.0}, "PBEsol": {"C": 0.66, "Hf": 0.11, "O": 0.23, "Si": 0.0}}, "isotopes": {"¹³C": {"I": "1/2", "γ/2π_MHz/T": 10.708, "natural_abundance_percent": 1.07, "tests_on_radicals": {"with s-like spin": {"all_electron_a_in_HSE06_MHz": 288, "VASP's_error_percent": {"HSE06": 1, "r²SCAN": 9, "PBEsol": 5}}, "with pure p spin": {"all_electron_a_in_HSE06_MHz": 83.2, "VASP's_error_percent": {"HSE06": 5, "r²SCAN": 40, "PBEsol": 19}}, "VASP's_error_in_b_in_HSE06_percent": 3}}, "²⁹Si": {"I": "1/2", "γ/2π_MHz/T": -8.465, "natural_abundance_percent": 4.6832, "tests_on_radicals": {"with s-like spin": {"all_electron_a_in_HSE06_MHz": -416, "VASP's_error_percent": {"HSE06": 1, "r²SCAN": -5, "PBEsol": 2}}, "with pure p spin": {"all_electron_a_in_HSE06_MHz": -145, "VASP's_error_percent": {"HSE06": 3, "r²SCAN": -15, "PBEsol": 8}}, "VASP's_error_in_b_in_HSE06_percent": -1}}, "¹⁷⁷Hf": {"I": "7/2", "γ/2π_MHz/T": 1.728, "Q_barn": 3.37, "natural_abundance_percent": 18.6, "tests_on_radicals": {"with pure d spin": "none", "with s-like spin": {"all_electron_a_in_HSE06_MHz": 511, "VASP's_error_percent": {"HSE06": 10, "r²SCAN": 10, "PBEsol": 12}}, "VASP's_error_in_b_in_HSE06_percent": -7}}, "¹⁷O": {"I": "5/2", "γ/2π_MHz/T": -5.774, "Q_barn": -0.0256, "natural_abundance_percent": 0.038, "tests_on_radicals": {"with s-like spin": {"all_electron_a_in_HSE06_MHz": -275, "VASP's_error_percent": {"HSE06": 3, "r²SCAN": 15, "PBEsol": 6}}, "with pure p spin": {"all_electron_a_in_HSE06_MHz": -58.8, "VASP's_error_percent": {"HSE06": 5, "r²SCAN": 69, "PBEsol": 19}}, "VASP's_error_in_b_in_HSE06_percent": 2}}}, "about_the_shells": "No symmetry was imposed on the runs. The approximate point group has those of the crystal's operations that keep the nearby atoms within 0.07 Å (0.2 Å in a flexible network, if its bonds match), and the main spins and their couplings within 15%, in HSE06 or on a mesh if one was run. Spins and tensors are averaged over it, since the supercell and its k-point often have less symmetry than the defect. Where they split like nuclei by more than that, the group found is too low. A shell is the nuclei of one element that lie about as far from the defect's middle and whose principal values match within about 5% of the largest, by symmetry or by chance. Its values are their mean, and its place, neighbours and axis are those of one of them. Only the defect's own atoms, those with the most spin and the most strongly coupled are given, and none that lies nearly as close to the defect's image in the next cell. The values are for one frozen structure, whose spin can be gathered on fewer atoms than ESR finds. A real centre that hops or tunnels between like distortions shows their average, and one on another of the host's sites may differ.", "approximate_point_group": "C1", "shells": [{"nucleus": "¹³C", "count": 1, "role": "the defect's own and the one with the most spin in HSE06", "place_Å": "-0.53 -0.53 -0.54", "neighbours": "1 Si at 1.85 Å and 3 Hf at 2.33 to 2.51 Å", "spin_on_each_atom": {"HSE06": 0.715, "DD-PBE0": 0.711, "r²SCAN": 0.709, "PBEsol": 0.659}, "spin_in_its_sphere_in_HSE06": {"s": 0.019, "p": 0.34}, "isotropic_a_MHz": {"HSE06": 47.5, "DD-PBE0": 46.2, "r²SCAN": 106, "PBEsol": 46.5}, "core's_part_of_a_in_HSE06_MHz": -68.9, "axial_b_MHz": {"HSE06": 59.7, "DD-PBE0": 59.5, "r²SCAN": 61.0, "PBEsol": 54.5}, "principal_values_in_HSE06_MHz": [167, -13.3, -11.2], "axis_of_b_in_HSE06": "-0.44 0.78 -0.45"}, {"nucleus": "²⁹Si", "count": 1, "role": "the defect's own", "place_Å": "0.53 0.53 0.54", "from_the_nearest_atom_with_the_most_spin_Å": 1.85, "neighbours": "3 O at 1.66 to 1.74 Å and 1 C at 1.85 Å", "spin_on_each_atom": {"HSE06": 0.002, "DD-PBE0": 0.003, "r²SCAN": 0.0, "PBEsol": 0.003}, "spin_in_its_sphere_in_HSE06": {"s": -0.005, "p": -0.004, "d": 0.005}, "isotropic_a_MHz": {"HSE06": 47.3, "DD-PBE0": 46.4, "r²SCAN": 46.9, "PBEsol": 42.8}, "axial_b_MHz": {"HSE06": -1.45, "DD-PBE0": -1.44, "r²SCAN": -1.52, "PBEsol": -1.41}, "principal_values_in_HSE06_MHz": [49.9, 47.6, 44.4], "axis_of_b_in_HSE06": "-0.26 0.92 -0.29"}, {"nucleus": "¹⁷⁷Hf", "count": 1, "place_Å": "-1.82 0.18 -2.40", "from_the_nearest_atom_with_the_most_spin_Å": 2.38, "neighbours": "6 O at 2.03 to 2.26 Å and 1 C at 2.38 Å", "spin_on_each_atom": {"HSE06": 0.058, "DD-PBE0": 0.057, "r²SCAN": 0.057, "PBEsol": 0.054}, "spin_in_its_sphere_in_HSE06": {"s": 0.002, "p": 0.005, "d": 0.04}, "isotropic_a_MHz": {"HSE06": 85.8, "DD-PBE0": 84.8, "r²SCAN": 81.9, "PBEsol": 73.6}, "axial_b_MHz": {"HSE06": 10.0, "DD-PBE0": 10.0, "r²SCAN": 9.77, "PBEsol": 9.68}, "principal_values_in_HSE06_MHz": [106, 76.4, 75.2], "axis_of_b_in_HSE06": "0.57 -0.27 0.78"}, {"nucleus": "¹⁷O", "count": 1, "place_Å": "-1.32 1.80 -1.20", "from_the_nearest_atom_with_the_most_spin_Å": 2.56, "neighbours": "3 Hf at 2.06 to 2.11 Å", "spin_on_each_atom": {"HSE06": 0.079, "DD-PBE0": 0.08, "r²SCAN": 0.082, "PBEsol": 0.096}, "spin_in_its_sphere_in_HSE06": {"s": 0.004, "p": 0.061}, "isotropic_a_MHz": {"HSE06": -33.4, "DD-PBE0": -32.7, "r²SCAN": -37.0, "PBEsol": -27.4}, "core's_part_of_a_in_HSE06_MHz": 10.1, "axial_b_MHz": {"HSE06": -12.6, "DD-PBE0": -12.7, "r²SCAN": -13.1, "PBEsol": -14.7}, "principal_values_in_HSE06_MHz": [-58.5, -21.0, -20.7], "axis_of_b_in_HSE06": "-0.41 0.77 -0.49", "quadrupole_coupling_eQVzz/h_MHz": {"HSE06": 1.63, "DD-PBE0": 1.58, "r²SCAN": 1.49, "PBEsol": 1.22}, "η_in_HSE06": 0.55}, {"nucleus": "¹⁷⁷Hf", "count": 1, "place_Å": "0.39 -2.38 -1.98", "from_the_nearest_atom_with_the_most_spin_Å": 2.51, "neighbours": "6 O at 2.05 to 2.30 Å and 1 C at 2.51 Å", "spin_on_each_atom": {"HSE06": 0.019, "DD-PBE0": 0.019, "r²SCAN": 0.017, "PBEsol": 0.019}, "spin_in_its_sphere_in_HSE06": {"s": 0.001, "p": 0.001, "d": 0.01}, "isotropic_a_MHz": {"HSE06": 21.7, "DD-PBE0": 21.5, "r²SCAN": 16.8, "PBEsol": 18.1}, "axial_b_MHz": {"HSE06": 2.76, "DD-PBE0": 2.76, "r²SCAN": 2.39, "PBEsol": 2.49}, "principal_values_in_HSE06_MHz": [27.3, 19.1, 18.9], "axis_of_b_in_HSE06": "-0.21 0.76 0.61"}, {"nucleus": "¹⁷O", "count": 1, "place_Å": "1.14 -3.06 -0.09", "from_the_nearest_atom_with_the_most_spin_Å": 3.06, "neighbours": "3 Hf at 2.03 to 2.14 Å", "spin_on_each_atom": {"HSE06": 0.028, "DD-PBE0": 0.028, "r²SCAN": 0.029, "PBEsol": 0.031}, "spin_in_its_sphere_in_HSE06": {"s": 0.001, "p": 0.017}, "isotropic_a_MHz": {"HSE06": -8.47, "DD-PBE0": -8.31, "r²SCAN": -9.96, "PBEsol": -6.9}, "core's_part_of_a_in_HSE06_MHz": 2.82, "axial_b_MHz": {"HSE06": -3.69, "DD-PBE0": -3.73, "r²SCAN": -4.04, "PBEsol": -3.93}, "principal_values_in_HSE06_MHz": [-15.9, -4.83, -4.73], "axis_of_b_in_HSE06": "-0.60 0.80 0.10", "quadrupole_coupling_eQVzz/h_MHz": {"HSE06": -0.84, "DD-PBE0": -0.81, "r²SCAN": -0.71, "PBEsol": -0.7}, "η_in_HSE06": 0.24}, {"nucleus": "¹⁷⁷Hf", "count": 1, "place_Å": "-2.23 -1.92 0.25", "from_the_nearest_atom_with_the_most_spin_Å": 2.33, "neighbours": "6 O at 2.02 to 2.31 Å and 1 C at 2.33 Å", "spin_on_each_atom": {"HSE06": 0.018, "DD-PBE0": 0.018, "r²SCAN": 0.016, "PBEsol": 0.022}, "spin_in_its_sphere_in_HSE06": {"p": 0.001, "d": 0.008}, "isotropic_a_MHz": {"HSE06": 6.78, "DD-PBE0": 7.19, "r²SCAN": 4.02, "PBEsol": 11.6}, "axial_b_MHz": {"HSE06": 2.66, "DD-PBE0": 2.68, "r²SCAN": 2.62, "PBEsol": 2.75}, "principal_values_in_HSE06_MHz": [12.1, 4.8, 3.44], "axis_of_b_in_HSE06": "0.97 -0.03 -0.23"}, {"nucleus": "¹⁷O", "count": 1, "place_Å": "1.84 -0.45 0.83", "from_the_nearest_atom_with_the_most_spin_Å": 2.74, "neighbours": "1 Si at 1.66 Å and 2 Hf at 2.06 to 2.14 Å", "spin_on_each_atom": {"HSE06": 0.014, "DD-PBE0": 0.014, "r²SCAN": 0.015, "PBEsol": 0.015}, "spin_in_its_sphere_in_HSE06": {"s": 0.001, "p": 0.009}, "isotropic_a_MHz": {"HSE06": -6.54, "DD-PBE0": -6.43, "r²SCAN": -6.82, "PBEsol": -5.32}, "core's_part_of_a_in_HSE06_MHz": 1.52, "axial_b_MHz": {"HSE06": -2.28, "DD-PBE0": -2.3, "r²SCAN": -2.5, "PBEsol": -2.37}, "principal_values_in_HSE06_MHz": [-11.1, -4.27, -4.24], "axis_of_b_in_HSE06": "0.88 0.28 0.38", "quadrupole_coupling_eQVzz/h_MHz": {"HSE06": -2.25, "DD-PBE0": -2.23, "r²SCAN": -2.07, "PBEsol": -1.99}, "η_in_HSE06": 0.58}], "agreement_between_methods": {"about": "Each is against HSE06. The overlap is 1 − Σ|s − s′|/Σ(|s| + |s′|) over all atoms, and is 1 where their spins are the same. The counts and the mean are over the shells above that have a principal value of 5 MHz or more in HSE06, and the mean is of the changes' sizes, in the principal value whose axis lies nearest to that of HSE06's largest. DD-PBE0 has nearly HSE06's share of exact exchange in this host, so their agreement is little test.", "DD-PBE0": {"overlap_of_the_atoms'_spins": 1.0, "shells_with_the_same_sign_of_a": "8 of 8", "same_strongest_shell": true, "mean_change_in_the_largest_principal_value_percent": 1}, "r²SCAN": {"overlap_of_the_atoms'_spins": 0.99, "shells_with_the_same_sign_of_a": "8 of 8", "same_strongest_shell": true, "mean_change_in_the_largest_principal_value_percent": 14}, "PBEsol": {"overlap_of_the_atoms'_spins": 0.94, "shells_with_the_same_sign_of_a": "8 of 8", "same_strongest_shell": true, "mean_change_in_the_largest_principal_value_percent": 13}}, "host_crystal": {"space_group": "P2_1/c", "primitive_cell_Å": ["5.1136 0.0000 -0.0068", "0.0000 5.1816 0.0000", "-0.8647 0.0000 5.2237"], "supercell_matrix": [[-1, 2, -1], [1, 2, 1], [2, -1, -1]], "nearest_image_Å": 12.4}, "run_times": ["a rough start in PBEsol or PBEsol+U, an HSE06 relaxation, and the couplings in HSE06 and then in the three other methods, in VASP (144 atoms): 9,306 s on 16 vCPUs (AMD EPYC)."]}